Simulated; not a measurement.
{"formula": "ZnCo2O4", "space_group": "Fd-3m", "property": "relaxed structure and ground state", "method": {"name": "PBEsol", "program": "VASP 6.6.1", "in_general": "The crystal is relaxed with density functional theory in VASP, a plane-wave PAW code, using PBEsol, a GGA functional, with spin. DFT starts from a learned potential's guess (PET-MAD or PET-OMat) where that lies near the starting structure, and from the starting structure too where the guess goes far. A few collinear magnetic orders are tried wherever a moment survives, and the relaxation keeps the starting symmetry unless such an order lowers it. All this is at 0 K, for perfectly ordered crystals, without zero-point energy, spin–orbit coupling, a Hubbard U or long-range dispersion forces. VASP gives the energies, forces and stresses, and our own optimiser moves the atoms and the cell, with the stress corrected for the finite cutoff."}, "structure": {"origin_choice": 2, "cell": {"a": 8.044}, "sites": [["Zn", "8a", 0.125, 0.125, 0.125], ["Co", "16d", 0.5, 0.5, 0.5], ["O", "32e", 0.2647, 0.2647, 0.2647]], "relaxed_in": "PBEsol", "starting_structure": "a calculated one from the Materials Project", "before_relaxation": {"space_group": "Fd-3m", "origin_choice": 2, "cell": {"a": 8.067}, "sites": [["Zn", "8a", 0.125, 0.125, 0.125], ["Co", "16d", 0.5, 0.5, 0.5], ["O", "32e", 0.2641, 0.2641, 0.2641]]}}, "values": {"volume_Å3_per_atom": 9.3, "density_g_per_cm3": 6.31, "formation_energy_eV_per_atom": -1.278, "band_gap_eV": 0.68, "least_direct_gap_eV": 0.68, "magnetic_order": "none"}, "notes_on_the_results": {"notes": ["Relaxed ZnCo₂O₄: space group Fd-3m, 14 atoms in the primitive cell, 9.30 Å³ per atom, 6.31 g/cm³", "Neighbours: Zn has 4 O at 1.95 Å [ZnO₄ tetrahedron]. Co has 6 O at 1.90 Å [CoO₆ octahedron, angles 83 to 97°]. O has 3 Co at 1.90 Å and 1 Zn at 1.95 Å. The shortest Co–Co distance is 2.84 Å, Zn–Co 3.33 Å and Zn–Zn 3.48 Å.", "Formation energy: −1.278 eV per atom, from hcp Zn (space group P6_3/mmc), ferromagnetic hcp Co (space group P6_3/mmc) and O₂ molecules.", "Magnetism: no moments. No lower state came from starting with parallel or opposed spins.", "Band gap (PBEsol): 0.68 eV, direct, at a point near k = (0.92, 0, 0). Here k is in the reciprocal axes of the conventional cell."]}, "run_times": {"this_calculation": ["VASP, PBEsol single point, 7 runs (14 atoms): from 18 s (4×4×4 k-mesh, light settings) to 15 min (108 k-points, spin-polarised, light settings) on 16 vCPUs (Intel Xeon), summing to 21 min.", "VASP, PBEsol single point, 2 runs (28 atoms, 54 k-points, spin-polarised, light settings): 3.8 to 4.2 min each on 32 vCPUs (AMD EPYC).", "The learned potential PET-OMat, finite-difference Hessian to precondition DFT's relaxation (14 atoms): 19 s on 4 vCPUs (AMD EPYC).", "VASP, PBEsol relaxation (14 atoms, 4×4×4 k-mesh, 3 steps): 74 s on 16 vCPUs (AMD EPYC).", "VASP, PBEsol single point with band energies (14 atoms, 6×6×6 k-mesh, bands at 56 k-points): 2.5 min on 16 vCPUs (Intel Xeon).", "Together these used 11 vCPU-hours."]}}